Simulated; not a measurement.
{"formula": "Ni3Ir", "space_group": "Pmmn", "property": "Bader charges", "method": {"name": "r²SCAN, with Bader's analysis of the density", "program": "our DFT code", "known_error": "In our tests on over 100 crystals, our DFT code's and VASP's mean charges of an element differed by 0.01 e in the median, and by about 0.3 e at most, in perchlorates, where our DFT code's match a calculation with all the electrons."}, "notes": ["A Bader charge is not an oxidation state: in a salt it's usually smaller, and in an alloy it also counts how the atoms share the space.", "Our own script averages the atoms' charges, and gives any maximum of the density on a bond between two like atoms of a non-metal or metalloid to those atoms.", "Electrons between the atoms, as in an electride, count as an atom's unless the density has a maximum there.", "The values leave out spin–orbit coupling.", "The remaining notes are on the crystal's structure and ground state.", "The magnetic orders were compared without spin–orbit coupling, which is strong on Ir, and can change which is lowest.", "r²SCAN can give a metal moments that are too large, or that the real one lacks, and can choose the wrong order."], "structure": {"origin_choice": 2, "cell": {"a": 4.143, "b": 5.095, "c": 4.405}, "sites": [["Ni", "2a", 0.25, 0.25, 0.1669], ["Ni", "4e", 0.25, 0.001, 0.6625], ["Ir", "2b", 0.25, 0.75, 0.1664]], "relaxed_in": "r²SCAN", "starting_structure": "a calculated one from the Alexandria database"}, "values": {"mean_charges_e": {"Ni": 0.17, "Ir": -0.51}, "mean_basin_volumes_Å3": {"Ni": 10.1, "Ir": 16.2}}, "ground_state": {"method": "r²SCAN", "program": "our DFT code", "energy_above_hull_meV_per_atom": 36, "magnetic_order": "ferromagnetic"}, "notes_on_the_results": {"notes": ["The remaining notes are on the crystal's structure and ground state.", "Another structure of this formula, one from Alexandria in space group Pnma, lies 21 meV per atom below the crystal."]}, "run_times": {"this_property": ["Our DFT code, r²SCAN single point with Bader charges (8 atoms, 896 k-points, spin-polarised): 31 s on 16 vCPUs (AMD EPYC)."]}}